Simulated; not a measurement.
{"material": "Tl(0001) on Al₂O₃(0001) (corundum structure)", "family": "metal films on oxides and halides", "design": {"metal": "Tl(0001)", "substrate": "Al2O3(0001)"}, "interface": "Tl(0001) on Al₂O₃(0001) (corundum structure)", "metal_structure": "hcp", "model": "A clean film on a clean face, at 0 K. It is strained to a common cell with at least six of its atoms to a layer, and never to a smaller one or a multiple of that, even where the two lattices match, so it usually meets the face at many different sites. The work of adhesion is the work to part them, or twice the metal's surface energy if that is less. The contact angle follows from it by the Young–Dupré equation.", "method": "r²SCAN+rVV10 with PAW at 450 eV, in the DFT code. The learned potential PET-MAD searched for the face's reconstruction and the film's placing, and DFT relaxed the lowest that it found, with the ceramic's lower half held and the film's outer layers rigid. There is no dipole correction. Each material's crystal and surface energy, and an insulator's band edges, were calculated once beforehand, and aren't among this design's timed runs.", "check_against_measurements": {"summary": "The work of adhesion was compared with published wetting, mostly read at second hand (Harding 1970, Ogino 1973, Li 1992, Gladkikh 2015, and others). Nearly all is of liquid drops, whose works were divided by 0.78, the median ratio of the liquids' measured tensions to the calculated surface energies. On 46 pairs, changes were 0.73 J/m² off, against 0.84 for predicting none, but changes of substrate alone were no better than predicting none, and Fe, Co and Ni on silica came out about 1 J/m² too low. So the least change is supported only for a change of metal. A single contact angle, fitted to all pairs, does better, at 0.60. Pairs that reacted in the laboratory were left out, though some are allowed here, such as Ti on MgO. The angle was not scored, and the height and the barrier are unchecked. Three pairs that were found later, on Y₂O₃ and BaTiO₃, were missed by 0.4 to 0.6 J/m², and leave those figures nearly as they are. Only 16 of the listed crystals were compared, so the rest are unchecked, as are films of Sb, Bi and compounds.", "properties": {"work of adhesion": {"bar": "missed, with an error in a change of 0.73 J/m² where at most 0.45 was allowed, and 73% of signs right where 80% were needed", "least_change_taken_as_resolved": "0.8 J/m²"}}, "failed": {"a work of adhesion's change between two substrates": "an error in a change of 0.68 J/m², against a bar of 0.45 and 0.60 for predicting no change"}}, "known_limit": "The work to part is the strained film's, while the metal's surface energy is the unstrained one. The contact angle, the cap on the work of adhesion and any interface energy therefore mix the two, and may be biased where the strain changes the film's area by over 5%, as it does in this cell. The size of that bias wasn't calculated.", "work_of_adhesion_J_per_m2": 0.62, "work_to_part_J_per_m2": 0.62, "work_to_part_before_sides_relax_J_per_m2": 0.79, "work_to_part_by_PET_MAD_J_per_m2": 0.42, "given_back_as_sides_relax_J_per_m2": {"film": 0.04, "ceramic": 0.13}, "contact_angle_degrees": 71, "metal_surface_energy_J_per_m2": 0.47, "ceramic_surface_energy_mean_of_both_faces_J_per_m2": 2.13, "first_layer_above_highest_ceramic_atom_angstrom": 2.46, "first_layer_to_nearest_ceramic_atom": {"Tl–Al": {"least_angstrom": 2.89, "mean_angstrom": 3.13, "film_atoms": 7, "film_atoms_near_the_least": 4, "near_means_within_angstrom": 0.35}, "Tl–O": {"least_angstrom": 2.87, "mean_angstrom": 3.0, "film_atoms": 7, "film_atoms_near_the_least": 7, "near_means_within_angstrom": 0.35}}, "in_the_top_angstrom_of_a_cell_of_the_bare_face": "1 Al and 3 O", "area_angstrom2": 78.2, "film_principal_strains": [0.0296, 0.0296], "angle_as_laid_between_film_shortest_in_plane_bond_and_face_shortest_repeat_degrees": 19.1, "k_mesh": [3, 3, 1], "electron_barrier_with_HSE06_edges_eV": 4.89, "ceramic_HSE06_gap_on_its_mesh_eV": 8.16, "barrier_range_over_the_middle_atoms_eV": 0.22, "barrier_definition": "The bulk's HSE06 conduction edge, lined up on the electrostatic potential at the slab's middle atoms, less the slab's r²SCAN+rVV10 Fermi level. The range is the span of those atoms' line-ups. That span is between single sites of a thin, relaxed slab, and isn't the mean's error. In 173 test designs the innermost atoms alone moved the mean by at most about 0.25 eV.", "bulk_HSE06_and_r2SCAN_edges_seconds_on_16_CPUs": 27, "structure_relaxed_by_PET_MAD": {"cell_angstrom": [[9.504, 0.0, 0.0], [-4.752, 8.231, 0.0], [0.0, 0.0, 28.838]], "elements": ["Al", "Al", "Al", "Al", "O", "O", "O", "O", "O", "O", "O", "O", "O", "O", "O", "O", "Al", "Al", "Al", "Al", "Al", "Al", "Al", "Al", "O", "O", "O", "O", "O", "O", "O", "O", "O", "O", "O", "O", "Al", "Al", "Al", "Al", "Al", "Al", "Al", "Al", "O", "O", "O", "O", "O", "O", "O", "O", "O", "O", "O", "O", "Al", "Al", "Al", "Al", "Al", "Al", "Al", "Al", "O", "O", "O", "O", "O", "O", "O", "O", "O", "O", "O", "O", "Al", "Al", "Al", "Al", "Tl", "Tl", "Tl", "Tl", "Tl", "Tl", "Tl", "Tl", "Tl", "Tl", "Tl", "Tl", "Tl", "Tl", "Tl", "Tl", "Tl", "Tl", "Tl", "Tl", "Tl", "Tl", "Tl", "Tl", "Tl", "Tl", "Tl", "Tl"], "positions_angstrom": [[-0.002, 2.741, 5.5], [-2.378, 6.857, 5.5], [4.75, 2.741, 5.5], [2.374, 6.857, 5.5], [3.876, 1.307, 5.658], [1.5, 5.422, 5.658], [8.628, 1.307, 5.658], [6.252, 5.422, 5.658], [1.678, 2.702, 5.659], [-0.698, 6.817, 5.659], [6.43, 2.702, 5.659], [4.054, 6.817, 5.659], [1.569, 0.101, 5.658], [-0.807, 4.216, 5.658], [6.321, 0.101, 5.658], [3.945, 4.216, 5.658], [4.75, 8.229, 6.536], [7.127, 4.114, 6.536], [-0.002, 8.229, 6.536], [2.374, 4.114, 6.536], [2.375, 1.37, 6.803], [-0.002, 5.486, 6.803], [7.127, 1.37, 6.803], [4.751, 5.486, 6.803], [-1.479, 8.226, 7.804], [0.897, 4.111, 7.804], [3.273, 8.226, 7.804], [5.649, 4.111, 7.804], [-1.635, 2.836, 7.804], [-4.011, 6.952, 7.804], [3.118, 2.836, 7.804], [0.742, 6.952, 7.804], [0.735, 1.281, 7.804], [-1.641, 5.396, 7.804], [5.487, 1.281, 7.804], [3.111, 5.396, 7.804], [-0.0, 2.744, 8.661], [-2.376, 6.859, 8.661], [4.752, 2.744, 8.661], [2.376, 6.859, 8.661], [-0.0, -0.001, 9.142], [-2.378, 4.115, 9.142], [4.753, 0.0, 9.142], [2.376, 4.113, 9.141], [1.47, 2.744, 9.992], [-0.9, 6.853, 9.998], [6.23, 2.739, 9.983], [3.851, 6.852, 9.998], [-0.734, 4.023, 9.998], [-3.108, 8.137, 9.998], [4.014, 4.025, 9.984], [1.642, 8.129, 9.991], [-0.743, 1.468, 9.996], [-3.11, 5.586, 9.992], [4.009, 1.464, 9.984], [1.634, 5.581, 10.0], [2.379, 1.371, 10.979], [-0.002, 5.488, 10.966], [7.124, 1.373, 10.979], [4.754, 5.483, 10.976], [0.0, 2.75, 11.256], [-2.368, 6.851, 11.258], [4.754, 2.741, 11.242], [2.365, 6.858, 11.256], [0.872, 1.433, 12.137], [-1.507, 5.523, 12.163], [5.631, 1.436, 12.117], [3.233, 5.547, 12.167], [3.086, 0.023, 12.17], [0.716, 4.163, 12.16], [7.828, 0.036, 12.141], [5.441, 4.158, 12.116], [3.184, 2.632, 12.118], [0.786, 6.769, 12.162], [7.938, 2.656, 12.166], [5.557, 6.762, 12.143], [4.753, 8.234, 12.456], [7.093, 4.105, 12.537], [0.013, 8.261, 12.542], [2.397, 4.088, 12.516], [10.099, 8.867, 15.418], [7.49, 11.317, 15.35], [8.338, 14.6, 14.828], [3.786, 10.058, 14.871], [10.998, 12.481, 15.41], [2.098, 16.177, 14.869], [4.781, 13.662, 14.523], [4.009, 15.459, 17.892], [6.145, 9.71, 17.878], [6.803, 13.345, 17.879], [12.265, 8.479, 17.874], [9.56, 10.893, 17.933], [10.24, 14.424, 17.898], [3.589, 11.995, 17.884], [10.224, 8.898, 20.579], [7.509, 11.249, 20.579], [8.188, 14.777, 20.579], [4.114, 10.073, 20.579], [10.903, 12.425, 20.579], [2.078, 15.952, 20.579], [4.793, 13.601, 20.579], [4.114, 15.561, 23.338], [6.151, 9.681, 23.338], [6.83, 13.209, 23.338], [12.261, 8.506, 23.338], [9.545, 10.857, 23.338], [10.224, 14.385, 23.338], [3.435, 12.033, 23.338]]}, "structure_relaxed_by_DFT": {"cell_angstrom": [[9.504, 0.0, 0.0], [-4.752, 8.231, 0.0], [0.0, 0.0, 28.838]], "elements": ["Al", "Al", "Al", "Al", "O", "O", "O", "O", "O", "O", "O", "O", "O", "O", "O", "O", "Al", "Al", "Al", "Al", "Al", "Al", "Al", "Al", "O", "O", "O", "O", "O", "O", "O", "O", "O", "O", "O", "O", "Al", "Al", "Al", "Al", "Al", "Al", "Al", "Al", "O", "O", "O", "O", "O", "O", "O", "O", "O", "O", "O", "O", "Al", "Al", "Al", "Al", "Al", "Al", "Al", "Al", "O", "O", "O", "O", "O", "O", "O", "O", "O", "O", "O", "O", "Al", "Al", "Al", "Al", "Tl", "Tl", "Tl", "Tl", "Tl", "Tl", "Tl", "Tl", "Tl", "Tl", "Tl", "Tl", "Tl", "Tl", "Tl", "Tl", "Tl", "Tl", "Tl", "Tl", "Tl", "Tl", "Tl", "Tl", "Tl", "Tl", "Tl", "Tl"], "positions_angstrom": [[-0.002, 2.741, 5.5], [-2.378, 6.857, 5.5], [4.75, 2.741, 5.5], [2.374, 6.857, 5.5], [3.876, 1.307, 5.658], [1.5, 5.422, 5.658], [8.628, 1.307, 5.658], [6.252, 5.422, 5.658], [1.678, 2.702, 5.659], [-0.698, 6.817, 5.659], [6.43, 2.702, 5.659], [4.054, 6.817, 5.659], [1.569, 0.101, 5.658], [-0.807, 4.216, 5.658], [6.321, 0.101, 5.658], [3.945, 4.216, 5.658], [4.75, 8.229, 6.536], [7.127, 4.114, 6.536], [-0.002, 8.229, 6.536], [2.374, 4.114, 6.536], [2.375, 1.37, 6.803], [-0.002, 5.486, 6.803], [7.127, 1.37, 6.803], [4.751, 5.486, 6.803], [-1.479, 8.226, 7.804], [0.897, 4.111, 7.804], [3.273, 8.226, 7.804], [5.649, 4.111, 7.804], [-1.635, 2.836, 7.804], [-4.011, 6.952, 7.804], [3.118, 2.836, 7.804], [0.742, 6.952, 7.804], [0.735, 1.281, 7.804], [-1.641, 5.396, 7.804], [5.487, 1.281, 7.804], [3.111, 5.396, 7.804], [0.0, 2.744, 8.661], [-2.376, 6.859, 8.661], [4.752, 2.744, 8.661], [2.376, 6.859, 8.661], [-0.0, -0.0, 9.128], [-2.376, 4.116, 9.13], [4.753, 0.0, 9.13], [2.376, 4.114, 9.129], [1.471, 2.744, 9.988], [-0.902, 6.855, 9.989], [6.23, 2.74, 9.98], [3.851, 6.856, 9.992], [-0.733, 4.021, 9.99], [-3.111, 8.137, 9.992], [4.015, 4.023, 9.981], [1.642, 8.131, 9.987], [-0.74, 1.467, 9.992], [-3.111, 5.586, 9.986], [4.012, 1.466, 9.98], [1.636, 5.583, 9.992], [2.38, 1.369, 10.97], [-0.001, 5.488, 10.961], [7.126, 1.373, 10.97], [4.753, 5.484, 10.967], [0.003, 2.75, 11.245], [-2.369, 6.852, 11.247], [4.755, 2.741, 11.234], [2.367, 6.86, 11.247], [0.872, 1.434, 12.136], [-1.503, 5.53, 12.147], [5.629, 1.433, 12.114], [3.238, 5.546, 12.148], [3.084, 0.029, 12.148], [0.715, 4.162, 12.148], [7.83, 0.038, 12.137], [5.447, 4.156, 12.112], [3.183, 2.636, 12.114], [0.79, 6.768, 12.149], [7.936, 2.656, 12.15], [5.559, 6.758, 12.135], [4.756, 8.229, 12.441], [7.104, 4.113, 12.514], [0.006, 8.252, 12.518], [2.393, 4.098, 12.495], [10.273, 9.031, 15.195], [7.593, 11.129, 15.132], [8.184, 14.718, 14.888], [3.987, 10.169, 14.863], [10.767, 12.472, 15.192], [2.091, 16.012, 14.93], [4.789, 13.66, 14.636], [4.114, 15.516, 17.606], [6.127, 9.686, 17.628], [6.777, 13.228, 17.598], [12.327, 8.471, 17.601], [9.546, 10.859, 17.71], [10.228, 14.433, 17.634], [3.458, 12.07, 17.616], [10.212, 8.913, 20.134], [7.496, 11.264, 20.134], [8.175, 14.792, 20.134], [4.102, 10.088, 20.134], [10.891, 12.44, 20.134], [2.066, 15.968, 20.134], [4.781, 13.616, 20.134], [4.102, 15.576, 22.892], [6.139, 9.696, 22.892], [6.818, 13.224, 22.892], [12.248, 8.521, 22.892], [9.533, 10.872, 22.892], [10.212, 14.4, 22.892], [3.423, 12.048, 22.892]]}, "notes_on_the_results": {"warnings": ["The ceramic's top, from which the height is taken, is at its highest Al, and 0.24 Å above the bare face's. Of the atoms in its outer 1 Å, 4 of 4 Al have risen by 0.16 to 0.24 Å. The rest have kept their heights within 0.1 Å."]}, "run_times": ["search of a film's placings with PET-MAD (108 atoms): 46 s on 16 vCPUs (AMD EPYC).", "r²SCAN+rVV10 relaxation of a slab, 5 runs (28 to 108 atoms): 72 to 183 s each on 16 vCPUs (AMD EPYC, Intel Xeon).", "r²SCAN+rVV10 levels of a slab (108 atoms): 39 s on 16 vCPUs (AMD EPYC)."]}